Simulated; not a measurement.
{"formula": "La3SI7", "space_group": "P3m1", "property": "electric field gradients and quadrupole couplings", "method": {"name": "r²SCAN+rVV10", "program": "dft", "known_error": "In our tests on 74 crystals, 83 quadrupole couplings of various elements lay typically 10% from the measured ones, and within 25% four times in five, though small ones can be far off."}, "notes": ["The gradients are for atoms at rest. Vzz is the tensor's principal value of largest size. A coupling is the size of eQVzz/h, for the isotope's tabulated quadrupole moment Q (Stone, IAEA, INDC(NDS)-0833, 2021). A site's number counts its element's sites in the structure's order.", "Spin–orbit coupling is left out, which can move the gradients at and beside I. In our tests it moved some heavy elements' by next to nothing, and Bi's in Bi₂Se₃ by over half.", "The remaining notes are on the crystal's structure and ground state.", "The gap of a halide in r²SCAN+rVV10 is typically 25 to 35% too narrow, by our tests.", "With spin–orbit coupling a gap in r²SCAN+rVV10 is usually too narrow, so it needn't be nearer the real one than the gap without."], "caution": "Some of these results are doubtful; see the notes after them.", "values": {"sites": {"La": {"Vzz_1e21_V_per_m2": -4.61, "asymmetry": 0.89, "isotope": "139La", "quadrupole_coupling_size_MHz": 23.0, "highest_NQR_line_MHz": 4.51}, "S": {"Vzz_1e21_V_per_m2": 0.68, "asymmetry": 0.0, "isotope": "33S", "quadrupole_coupling_size_MHz": 1.14, "highest_NQR_line_MHz": 0.57}, "I1": {"Vzz_1e21_V_per_m2": -3.29, "asymmetry": 0.0, "Vzz_axis": "along c", "isotope": "127I", "quadrupole_coupling_size_MHz": 54.8, "highest_NQR_line_MHz": 16.4}, "I2": {"Vzz_1e21_V_per_m2": -12.7, "asymmetry": 0.2, "Vzz_axis": "at 90° to its shortest bond (to La)", "isotope": "127I", "quadrupole_coupling_size_MHz": 211, "highest_NQR_line_MHz": 62.7}, "I3": {"Vzz_1e21_V_per_m2": -12.7, "asymmetry": 0.22, "Vzz_axis": "at 87° to its shortest bond (to La)", "isotope": "127I", "quadrupole_coupling_size_MHz": 211, "highest_NQR_line_MHz": 62.8}}}, "structure": {"cell": {"a": 9.054, "c": 6.89}, "sites": [["La", "3d", 0.1583, 0.8417, 0], ["S", "1a", 0, 0, 0.176], ["I", "1b", "1/3", "2/3", 0.7293], ["I", "3d", 0.5011, 0.4989, 0.2469], ["I", "3d", 0.8331, 0.1669, 0.7248]], "relaxed_in": "r²SCAN+rVV10", "starting_structure": "a calculated one from the Alexandria database"}, "ground_state": {"method": "r²SCAN+rVV10", "program": "dft", "energy_above_hull_meV_per_atom": 99, "magnetic_order": "none"}, "notes_on_the_results": {"notes": ["By Löwdin's projections, I1's p orbital along the axis of Vzz holds 1.78 electrons, and the two across it 1.76 each on average; I2's p orbital along the axis of Vzz holds 1.85 electrons, and the two across it 1.74 each on average; I3's p orbital along the axis of Vzz holds 1.85 electrons, and the two across it 1.73 each on average. These counts move charge from anions to cations, so they compare only between sites with like neighbours, and to about 0.03 electron. In our tests an imbalance of under 0.2 electron followed the gradient poorly.", "Where the asymmetry is near 1, Vzz's sign and axis say little."]}, "run_times": {"this_property": ["r²SCAN+rVV10 single point with electric field gradients (11 atoms, 96 k-points): 63 s on 4 vCPUs (Intel Xeon).", "r²SCAN+rVV10 single point (11 atoms, 96 k-points): 64 s on 4 vCPUs (Intel Xeon).", "Together these used 8.5 vCPU-minutes."]}}